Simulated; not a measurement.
{"formula": "Li2WO4", "space_group": "R-3", "property": "relaxed structure and ground state", "method": {"name": "LAK", "program": "VASP 6.6.1", "in_general": "The crystal is relaxed with density functional theory in VASP, a plane-wave PAW code, using LAK, a meta-GGA functional, with spin. DFT starts from a learned potential's guess (PET-MAD or PET-OMat) where that lies near the starting structure, and from the starting structure too where the guess goes far. A few collinear magnetic orders are tried wherever a moment survives, and the relaxation keeps the starting symmetry unless such an order lowers it. All this is at 0 K, for perfectly ordered crystals, without zero-point energy, spin–orbit coupling, a Hubbard U or long-range dispersion forces. VASP gives the energies, forces and stresses, and our own optimiser moves the atoms and the cell, with the stress corrected for the finite cutoff."}, "values": {"volume_Å3_per_atom": 13.52, "density_g_per_cm3": 4.59, "formation_energy_eV_per_atom": -2.506, "band_gap_eV": 5.69, "least_direct_gap_eV": 5.69, "magnetic_order": "none"}, "structure": {"cell": {"a": 14.343, "c": 9.558}, "sites": [["Li", "18f", 0.0175, 0.2101, 0.4133], ["Li", "18f", 0.0223, 0.214, 0.0848], ["W", "18f", 0.0185, 0.2144, 0.7492], ["O", "18f", 0.0002, 0.3284, 0.7475], ["O", "18f", 0.09, 0.2158, 0.9037], ["O", "18f", 0.0868, 0.2131, 0.5937], ["O", "18f", 0.0965, 0.208, 0.2492]], "relaxed_in": "LAK", "starting_structure": "a measured one from the Crystallography Open Database", "before_relaxation": {"space_group": "R-3", "cell": {"a": 14.361, "c": 9.602}, "sites": [["Li", "18f", 0.014, 0.205, 0.409], ["Li", "18f", 0.027, 0.214, 0.089], ["W", "18f", 0.0204, 0.2157, 0.7493], ["O", "18f", 0.001, 0.3285, 0.7498], ["O", "18f", 0.0909, 0.2147, 0.9007], ["O", "18f", 0.097, 0.2205, 0.5972], ["O", "18f", 0.0995, 0.2112, 0.25]]}}, "measured": ["Measured at an unlisted temperature: a = 14.361 Å and c = 9.602 Å (Zachariasen and Plettinger, Acta Crystallographica 14, 229, 1961; COD 2310515). The relaxed volume is 0.7% smaller. In the measured cell, the relaxed fractional coordinates put every atom within 0.14 Å of its measured place."], "notes_on_the_results": {"notes": ["Relaxed Li₂WO₄: space group R-3, 42 atoms in the primitive cell, 13.52 Å³ per atom, 4.59 g/cm³", "Neighbours: Li1 and Li2 have 4 O at 1.92 to 1.98 Å [LiO₄ tetrahedron, angles 101 to 116°]. W has 4 O (2 at 1.78 and 2 at 1.79 Å) [WO₄ tetrahedron]. O1, O2, O3 and O4 have 1 W at 1.78 to 1.79 Å and 2 Li at 1.92 to 1.98 Å. The shortest Li–Li distance is 3.14 Å and Li–W 3.21 Å.", "Formation energy: −2.506 eV per atom, from bcc Li (space group Im-3m), bcc W (space group Im-3m) and O₂ molecules.", "Magnetism: no moments survive from a start with parallel spins.", "Band gap (LAK): 5.69 eV, direct, at Γ. The valence bands are as high at a point near k = (0.07, 0, 0.19), to within 0.01 eV. Here k is in the reciprocal axes of the conventional cell."]}, "run_times": {"this_calculation": ["The learned potential PET-MAD, first guess at the structure, which DFT may not use (42 atoms): 15 s on 4 vCPUs (AMD EPYC).", "VASP, LAK single point, 2 runs (42 atoms): 15 min (54 k-points) and 64 min (2×2×2 k-mesh, spin-polarised, light settings) on 16 vCPUs (AMD EPYC).", "The learned potential PET-OMat, finite-difference Hessian to precondition DFT's relaxation (42 atoms): 13 s on 4 vCPUs (Intel Xeon).", "VASP, LAK relaxation (42 atoms, 2×2×2 k-mesh, 8 steps): 39 min on 16 vCPUs (AMD EPYC).", "VASP, LAK single point with band energies (42 atoms, 3×3×3 k-mesh, bands at 58 k-points): 47 min on 16 vCPUs (AMD EPYC).", "Together these used 44 vCPU-hours."]}}